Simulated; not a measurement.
{"formula": "NaPdUS3", "space_group": "Cmcm", "property": "orbital make-up of the electronic states", "method": {"name": "r²SCAN, with Löwdin's projections of the states", "program": "our DFT code", "known_error": "In our tests on 61 crystals, our DFT code and VASP agreed within 0.05 eV on a centre and 1 point on a share nine times in ten, but another choice of orbitals often changes a share by 10 to 60% of itself, and typically moves a centre by 0.1 eV, or by 0.3 for an early metal's d and 0.7 for a metal's p."}, "notes": ["Our DFT code projects the states on free atoms' orbitals, made orthogonal by Löwdin's method, and our own script averages over energy, so counts and shares are approximate.", "A shell's centre is the mean energy of the middle 80% of its filled states, over all its element's atoms, and its marks are the means around their 10% and 90% points. Its count includes its share of the bonds, so a formally empty shell has one too.", "Energies are from the valence-band top, and states are counted down to −12 eV, or −17 for U 6d and S 3p. A shell may have gaps between its marks, so its centre is a mean and needn't be a level. Weight in a distant band can pull a mark far out, and the centre too.", "In reality the 5f states of U are much changed by spin–orbit coupling and by correlation, which are left out, so their figures are only a rough guide.", "The shares of the highest filled and the lowest empty state are means over any states that are degenerate with them. Those within 0.3 eV can differ, since a flatter band nearby can outweigh that state.", "The rest of the states lies in shells that aren't named, such as most elements' outer s, or in no orbital, as between the atoms. Most metals' empty p shells aren't projected on, so their neighbours' counts and shares take in part of that weight.", "The d shell of U is wide enough to take in part of the neighbours' states, so its weight in the filled states can be too high.", "The remaining notes are on the crystal's structure and ground state.", "A partly filled 5f shell has several states in r²SCAN, and a calculation can end in one that is up to 0.1 eV per atom above the lowest, with another gap and another ranking of the magnetic orders.", "The ground state's moments on uranium are the spins alone, without the orbital moments that spin–orbit coupling brings. The real moments on uranium, and their order, may be quite different, or they may vanish.", "r²SCAN puts the filled 5f levels of uranium too high and the empty ones too low, so the real gap may be much wider than r²SCAN's.", "With spin–orbit coupling a gap in r²SCAN is usually too narrow, so it needn't be nearer the real one than the gap without.", "r²SCAN can choose the wrong magnetic order, or give one to a crystal that really has none."], "values": {"filled_shells": {"Pd 4d": {"electrons_per_atom": 9.1, "centre_eV": -2.35, "lower_mark_eV": -4.5, "upper_mark_eV": -0.4}, "U 6d": {"electrons_per_atom": 2.7, "centre_eV": null, "lower_mark_eV": null, "upper_mark_eV": -1.2}, "U 5f": {"electrons_per_atom": 2.8, "centre_eV": -1.04, "lower_mark_eV": -3.2, "upper_mark_eV": -0.2}, "S 3p": {"electrons_per_atom": 4.5, "centre_eV": -3.3, "lower_mark_eV": -4.8, "upper_mark_eV": -1.0}}, "shares_within_0.3_eV_of_the_valence_band_top_percent": {"Pd 4d": 37, "S 3p": 29, "U 5f": 26, "U 6d": 4, "the rest": 3}, "shares_within_0.3_eV_of_the_conduction_band_bottom_percent": {"U 5f": 76, "S 3p": 12, "Pd 4d": 5, "U 6d": 3, "the rest": 3}, "shares_of_the_highest_filled_state_percent": {"Pd 4d": 40, "S 3p": 35, "U 5f": 18, "U 6d": 5, "the rest": 3}, "shares_of_the_lowest_empty_state_percent": {"U 5f": 69, "S 3p": 10, "U 6d": 10, "Pd 4d": 8, "the rest": 3}}, "structure": {"cell": {"a": 3.98, "b": 12.708, "c": 10.253}, "sites": [["Na", "4c", 0, 0.259, 0.25], ["Pd", "4c", 0, 0.5483, 0.25], ["U", "4a", 0, 0, 0], ["S", "4c", 0, 0.9323, 0.25], ["S", "8f", 0, 0.3643, 0.5457]], "relaxed_in": "r²SCAN", "starting_structure": "a calculated one from the Open Quantum Materials Database"}, "ground_state": {"method": "r²SCAN", "program": "our DFT code", "energy_above_hull_meV_per_atom": 56, "magnetic_order": "antiferromagnetic"}, "notes_on_the_results": {"notes": ["Part of U 6d lies far down, among the s bands, which pull its lower mark down to −13.0 eV, and can pull its centre too, which comes out at −4.78 eV, so neither is given as a value."]}, "run_times": {"this_property": ["Our DFT code, r²SCAN single point with density of states (24 atoms, 60 k-points, 432-point k-mesh for the density of states, spin-polarised): 4.8 min on 16 vCPUs (Intel Xeon)."]}}